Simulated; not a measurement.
{"what": "Modifying a surface, as before an etch: added HCl, on GaN(0001), with OH on three in four of the top Ga atoms and H₂O on the rest", "coverage": "1 HCl molecule in the cell, which is 1.0 per nm², or 1/12 for each (1×1) cell of the unreconstructed face", "series": "The coverage changes, through 1, 2, 4, 6 and 8 in the cell.", "method": "Plane-wave PAW DFT in our DFT code, with a smooth cutoff centred on 570 eV, a Γ-centred 2×2 mesh, a dipole correction, and Gaussian smearing of 0.02 eV, extrapolated to zero. Slabs and gases were relaxed in r²SCAN+rVV10. RPBE, rev-vdW-DF2 and HSE06 are single points on the r²SCAN+rVV10 structures and lattice, and of those only rev-vdW-DF2 has dispersion. The cell keeps the untreated lattice, so a modified layer can be strained. Energies have no zero-point, thermal or spin–orbit terms, and none is a barrier. Each slab's energy had a search for lower electronic states, spin-polarised ones included (a lighter one in HSE06). Each gas is the lowest of a few shapes, in each functional's own lowest spin, which needn't be the measured ground state.", "starting_surface": "Ga₄₈H₂₄N₄₈O₁₂, over 104.9 Å². The slab was cut from the bulk crystal, with 4 bilayers, and H on three in four of the back's N atoms, which fills its bands. The lowest 2 bilayers and those H are held. The top's arrangement is the lowest in DFT of several that annealing with the learned potential PET-MAD-S proposed. The slab is undoped, so the field of the crystal's spontaneous polarisation isn't screened by carriers.", "search": "Basin hopping with short anneals, on the learned potentials PET-MAD-XS and PET-MAD-S (1.6), which have no spin, tried 3,557 structures, with the added atoms on the surface, in its bonds and beneath it. The lowest structures at a neighbouring coverage (after a further search) and with other added elements were also tried here, first on a learned potential. The structure shown was missed by this coverage's own search, and made from the lowest with another element in the added one's place. The surface's own atoms could move, but none was added or lost. A structure didn't count if a molecule had come off (but for a hydride that hydrogen bonds hold), if two like added atoms had bonded, if one lay among the held atoms, or if it stood over 6 Å above the starting top. DFT calculated 21 of them and relaxed 17, with PET-MAD-S choosing the optimiser's steps. The lowest in this cell needn't be the real surface's form, nor one that it can reach.", "known_errors": "This surface's values haven't been checked against measurements. On elemental metals, r²SCAN+rVV10 overbound 14 measured adatoms by a mean 12% of their bonds (0.41 eV), and RPBE erred by 5%. Against nine measured enthalpies of reactions among main-group gases, the bare electronic energies were off by a mean 2% (0.16 eV) in r²SCAN+rVV10, 8% in RPBE, 5% in rev-vdW-DF2 and 2% in HSE06. Against four of tungsten's fluorides, which also lack spin–orbit coupling, r²SCAN+rVV10 overbound by a mean 7% (0.9 eV). Removal energies haven't been checked against measurements, and aren't etch rates. They can jump by several eV between coverages, with how well the hole heals. Of about 1,600 whose remaining atoms another calculation also reached, a fifth were over 10% lower with the rest in its lowest known form. RPBE's removal energies can be far below the others'. In one test each on Si, TiN and HfO₂, relaxing the slabs in RPBE at its own volume raised them by 1, 5 and 19% (up to 0.65 eV), which closed under a fifth of that difference. A second search, twice as hard and from another seed, ended over 0.05 eV a cell above or below the first in 3 of 78 plain overlayers, and in 33 of 76 rebuilt layers. Those 33 differed by a median 3% of the mean reaction energy (0.04 eV), and four by over 10%. On the same structures and one k-point, VASP differed from our DFT code by a mean 0.7% in both 173 reaction energies (0.01 eV) and 100 removal energies (0.03 eV).", "reaction_energies_eV (negative is downhill)": [{"reaction": "HCl(g) → HCl(surface, split or whole)", "methods_on_its_sign": "they agree"}], "taking_off_an_atom": {"about": "The energy to take one atom of the surface into the gas, alone or with ligands from within 5 Å. PET-MAD-S ranked up to 12 unlike atoms that have enough within that reach, mostly with only their own and the nearest others, and DFT relaxed what the easiest of those left behind. That had no further search, so each value is an upper bound on its reaction's energy in this cell. A lone atom was taken from a modified site. Bonds and moves are net changes, since a like atom can drop into the hole. Only these products were tried.", "from_this_surface": [{"leaves_as": "NH₃(g)", "its_unpaired_electrons_in_r²SCAN+rVV10": 0, "energy_eV": {"RPBE": 0.95, "rev-vdW-DF2": 1.53, "HSE06": 1.45}, "methods_on_the_sign": "they agree", "bonds_cut": {"Ga–N": 4, "O–H": 3}, "net_bonds_gained_by_the_rest": {"Ga–O": 4}, "its_ligands": "It had none of its 3 ligands, and took 3 from other atoms.", "atoms_tried": 12, "largest_move_of_the_rest_Å": 4.41}]}, "levels_eV": {"about": "The edges are the highest filled and lowest empty levels on the mesh, from the vacuum over the top face. The whole slab's are often states of its untreated back, so the upper half's take only levels with a third or more of their weight above about the starting slab's middle, and can jump by 1 eV or more as a level crosses that share. They are a thin slab's, which may be surface states, and aren't the bulk's ionisation energy or electron affinity.", "edges": {"r²SCAN+rVV10": {"before": {"whole_slab": [-6.54, -3.9], "upper_half": [-6.54, -3.06]}, "after": {"whole_slab": [-6.71, -4.07], "upper_half": [-6.71, -3.22]}}, "HSE06": {"before": {"whole_slab": [-7.14, -3.73], "upper_half": [-7.14, -2.93]}, "after": {"whole_slab": [-7.31, -3.89], "upper_half": [-7.31, -3.08]}}}, "rise_of_the_vacuum_level_over_the_held_atoms'_potential": {"RPBE": 0.17, "rev-vdW-DF2": 0.17, "HSE06": 0.17}}, "other_structures": {"others_that_r²SCAN+rVV10_relaxed_to_within_0.01_to_0.2_eV_a_cell": 5, "some_with_other_sites_or_bonds (which needn't be the next lowest)": [{"r²SCAN+rVV10_energy_above_this_one_eV_a_cell": 0.03, "added_atoms": "1 Cl bonded to 1 Ga; 1 H bonded to 1 N. Broken bonds of the surface's own: 7."}, {"r²SCAN+rVV10_energy_above_this_one_eV_a_cell": 0.59, "added_atoms": "1 Cl held by hydrogen bonds alone; 1 H bonded to 1 O. Broken bonds of the surface's own: 0."}, {"r²SCAN+rVV10_energy_above_this_one_eV_a_cell": 0.66, "added_atoms": "1 Cl bonded to 1 Ga; 1 H bonded to 1 N. Broken bonds of the surface's own: 3."}]}, "structure": {"about": "Relaxed in r²SCAN+rVV10, in Cartesian Å, and without its 81 deepest atoms.", "cell": [[11.006, 0.0, 0.0], [-5.503, 9.531, 0.0], [0.0, 0.0, 31.0]], "added": ["H 2.16 8.76 14.14", "Cl -1.18 7.95 13.60"], "others": ["O 2.62 7.95 14.60", "H 3.55 7.96 14.16", "H 2.18 7.12 14.15", "H -3.41 6.51 13.77", "H 2.26 0.02 13.73", "H 5.06 1.37 13.68", "H -0.37 4.95 13.67", "H 7.99 3.58 13.57", "H 2.66 2.84 13.53", "H 5.52 8.42 13.50", "H 0.20 1.43 13.45", "H 7.37 1.19 13.43", "H 1.90 5.15 13.43", "H 5.72 5.09 13.42", "H 4.91 3.65 13.42", "H -0.67 2.83 13.37", "O 4.70 7.96 13.23", "O 1.67 6.09 13.23", "O 7.16 0.25 13.22", "O 4.85 4.62 13.21", "O -0.68 1.81 13.21", "O 1.47 0.13 13.20", "O 1.92 3.36 13.18", "O 4.48 1.97 13.18", "O -0.96 4.36 13.18", "O 7.39 2.94 13.17", "O 7.09 5.96 13.16", "Ga 1.81 6.32 11.40", "Ga 7.32 0.03 11.40", "Ga -0.93 7.94 11.40", "Ga 4.61 7.94 11.39", "Ga 7.33 6.33 11.38", "Ga 1.83 0.01 11.38", "Ga 4.59 1.62 11.37", "Ga -0.92 4.74 11.36", "Ga 1.84 3.19 11.36", "Ga 7.33 3.17 11.36", "Ga 4.60 4.76 11.29", "Ga -0.91 1.60 11.29", "N 0.92 7.94 10.80", "N 3.66 6.36 10.77", "N 3.67 0.01 10.77", "N 9.17 0.00 10.76", "N -1.83 6.35 10.76", "N -4.57 7.94 10.74", "N 0.93 1.59 10.71", "N 0.91 4.76 10.70", "N 6.41 1.59 10.70", "N 3.67 3.19 10.70", "N 9.17 3.17 10.70", "N 6.43 4.75 10.69"]}, "run_times": ["r²SCAN+rVV10 relaxation of the starting surface in our DFT code, with other functionals' single points (132 atoms): 542 s on 16 vCPUs (AMD EPYC).", "r²SCAN+rVV10 relaxations of a gas in our DFT code, with other functionals' single points, 2 runs (2 to 4 atoms): 56 to 291 s each on 8 vCPUs (AMD EPYC).", "relaxations with the treatment undone, on the learned potential PET-MAD-S (1.6): 20 s on 16 vCPUs (Intel Xeon 6975P-C).", "HSE06 single points in our DFT code, from r²SCAN+rVV10's states (132 atoms): 793 s on 32 vCPUs (AMD EPYC).", "basin hopping on the learned potentials PET-MAD-XS and PET-MAD-S (1.6), 3 runs (134 atoms): 1,360 to 3,405 s each on 16 vCPUs (AMD EPYC, Intel Xeon).", "r²SCAN+rVV10 relaxations of a coverage's candidates in our DFT code, with other functionals' single points, 3 runs (134 atoms): 810 to 4,624 s each on 16 vCPUs (Intel Xeon, Intel Xeon 6975P-C).", "relaxations with a learned potential, and not DFT, 2 runs (134 atoms): 2 to 8 s each on one shared H100.", "r²SCAN+rVV10 relaxations of the surfaces that products leave behind, in our DFT code, with other functionals' single points (130 atoms): 1,104 s on 16 vCPUs (Intel Xeon 6975P-C).", "HSE06 single points in our DFT code, from r²SCAN+rVV10's states (134 atoms): 74 s on one H100."]}